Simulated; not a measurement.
{"formula": "Zr3O3N2", "space_group": "Cm", "property": "self-trapping of a carrier as a small polaron", "of": {"carrier": "hole"}, "method": {"name": "r²SCAN supercell at one k-point, searched from several distortions in PBEsol, with the carrier's self-interaction avoided by taking its energy from an orbital of the distorted, neutral cell and its forces from a run with a twentieth of it, and corrected for the cell's size", "program": "VASP 6.6.1, with our DFT code for the permittivities, and pydefect 0.10.1 for the correction", "known_error": "In 34 cases in oxides and halides, of which only three were free holes, it agreed with measurement on whether a carrier traps itself."}, "notes": ["The remaining notes are on the crystal's structure and ground state.", "The gap in r²SCAN is typically 20 to 30% too narrow, by our tests."], "caution": "Some of these results are doubtful; see the notes after them.", "structure": {"cell": {"a": 10.599, "b": 4.053, "c": 10.655, "beta": 90.39}, "sites": [["Zr", "2a", 0, 0, 0], ["Zr", "2a", 0.0025, 0, 0.3707], ["Zr", "2a", 0.0473, 0, 0.6823], ["Zr", "2a", 0.665, 0, 0.1903], ["Zr", "2a", 0.7147, 0, 0.4939], ["Zr", "2a", 0.7173, 0, 0.8711], ["O", "2a", 0.5504, 0, 0.0058], ["O", "2a", 0.6104, 0, 0.6866], ["O", "2a", 0.8093, 0, 0.046], ["O", "2a", 0.8124, 0, 0.3187], ["O", "2a", 0.8975, 0, 0.8155], ["O", "2a", 0.9018, 0, 0.5503], ["N", "2a", 0.0934, 0, 0.1785], ["N", "2a", 0.1531, 0, 0.8607], ["N", "2a", 0.1578, 0, 0.516], ["N", "2a", 0.5596, 0, 0.3595]], "relaxed_in": "r²SCAN", "starting_structure": "a calculated one from the Materials Project"}, "values": {"trapping_energy_eV": null}, "ground_state": {"method": "r²SCAN", "program": "our DFT code", "energy_above_hull_meV_per_atom": 3, "magnetic_order": "none"}, "notes_on_the_results": {"notes": ["The supercell has 80 atoms, and its images lie 10.6 Å apart. In that cell, at one mean-value k-point, away from Γ, VASP relaxed six starting distortions with PBEsol, and then with r²SCAN the two lowest that stayed localised. In r²SCAN, at that k-point, the undistorted cell's highest filled orbital is 65% on N, 18% on Zr and 17% on O, counting only what lies within spheres about the atoms. The hole's level is the energy of the highest filled orbital of the distorted, neutral cell.", "The numbers below aren't settled, and the hole may not be trapped at all, since it is spread over many atoms, and bound only by the correction for the cell's size.", "The hole traps itself, and gains 0.22 eV over a free one at the valence-band top. Its level lies 0.66 eV above that edge, and the distortion costs 0.44 eV of that. In this small cell the hole is on the verge of spreading out, so these numbers are for the lowest-energy structure in which it stayed localised. The true polaron may be a little wider, with a slightly different energy, and its level's depth is less certain than usual.", "23% of its orbital is on one N, with 20% in all on two more N nearby. The first N's 4 bonds to Zr, of 2.12 to 2.17 Å, lengthen by 0.03 Å.", "These energies already include pydefect's correction for the cell's small size, mostly for the ions' polarisation beyond it. It lowers the hole's energy by 0.23 eV and deepens its level by 0.43 eV, but those parts depend on the supercell, and only the totals belong to the crystal. The correction uses a high-frequency permittivity of 4.8 to 6.0 by axis, and a static permittivity of 13 to 25 by axis.", "Starting from a distortion around O didn't leave the hole there in PBEsol. A lower state may have been missed, since the starting structures covered two of the four sites of N and two of the six sites of O.", "Hopping barrier: 0.01 eV, too small to resolve, since the hole's energy is about as low at a hop's midpoint as at its ends. The hop that was calculated, between equivalent sites, moves the hole 4.05 Å, counted between the atoms that hold most of it. Tunnelling is left out. Hops by way of the other kinds of N site weren't calculated, and may be easier. In our tests on holes in halides this method's barriers were on average 0.1 eV below measured ones, and at worst 0.3 below, and their order was no guide to the measured order."]}, "run_times": {"this_property": ["Our DFT code, r²SCAN single point (16 atoms, 48 k-points): 8 s on 4 vCPUs (AMD EPYC).", "Our DFT code, r²SCAN DFPT Γ-point phonons, permittivity and Born charges with their ground state (16 atoms, 48 k-points, further k-points of its own for the field's response): 48 s on 16 vCPUs (AMD EPYC).", "pydefect, finite-size charge corrections, 13 runs: 3 to 7 s each on 4 vCPUs (AMD EPYC), summing to 55 s."]}}